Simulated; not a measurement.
{"conductor": "Cu (fcc)", "boundary": "Σ33 (714)[11-2] symmetric tilt boundary", "disorientation_deg": 33.6, "series": ["The resistance of grain boundaries in Cu (fcc): symmetric tilt about [11-2]", "The resistance of the Σ33 (714)[11-2] symmetric tilt boundary in cubic conductors"], "method": "Landauer transmission at zero bias between two semi-infinite perfect crystals, from plane-wave PAW DFT in our DFT code, in r²SCAN, PBEsol and LAK (the meta-GGA of Lebeda, Aschebrock and Kümmel), all on one structure. The junction's potential comes from a slab of 219 atoms, with about 15 Å or more of each crystal, k-points that span 38 Å or more, a Gaussian smearing of 0.1 eV and no search for lower electronic states. The program then solved that slab again with Fermi–Dirac occupations at 300 K, on k-points that it chose for an error of 1% in the resistance (122 inequivalent ones in r²SCAN, where the table of runs counts the first run's). Each crystal's potential comes from a bulk run of its own. The plane waves fade out smoothly around 450 eV in r²SCAN, 360 eV in PBEsol and 570 eV in LAK. The conductance per area, G, is averaged over the electrons' energies at 300 K, with the atoms at rest, and is summed over 976 inequivalent k-points in r²SCAN, which the program refined. With G₁ and G₂ the perfect crystals' ballistic conductances, the specific resistance is 1/G − (1/G₁ + 1/G₂)/2, a formula that takes the arriving electrons' directions to be randomised. 1 fΩ m² is 10⁻¹⁵ Ω m².", "structure_found_by": "The clean boundary is flat, ordered and at 0 K. 576 trials on interatomic potentials, ranked by the learned potential PET-MAD, proposed its forms. r²SCAN relaxed the best in a periodic bicrystal, whose boundaries are about 12 Å apart, and this is the lowest that ended soundly, or the simplest that ties with it. It was then set between two perfect crystals at r²SCAN's lattice, which were held at the offset of that bicrystal's grains, and r²SCAN relaxed the 19 Å between them again, in a slab with about 7 Å or more of each.", "tests": "On 15 ordered grain boundaries in 11 conductors, 25 Å of each crystal in the slab changed the resistance by at most 0.5%. Relaxing a region about 10 Å thicker around each of those boundaries changed its resistance by at most 2%. As a second code, SIESTA with TBtrans repeated 200 of our smaller ordered boundaries in PBEsol, on the same structures and by the same formula. Of those, 95 had a guest, and 183 were drawn at random. It gave no result on 2 more. Our DFT code's whole resistance differed from SIESTA's by a median 1.3%, and by at most 20%.", "lab_check": "This method missed its lab check. As a share of what measured polycrystals show for each boundary crossed, which is itself uncertain by up to twofold, the median resistance of clean coincidence boundaries was about 90% in Al, 20% in Cu and 20% in Ni. Against less certain measurements it was about 50% in Au and 80% in Mo. Aluminium's coherent twin resisted 9 times as much as in its one measurement, in each of two programs. Earlier studies by this method missed too, as real boundaries in bulk metals resisted more than the calculated ones.", "results": {"r²SCAN": {"specific_resistance_fOhm_m2": 0.128, "conductance_per_fOhm_m2": 1.007, "perfect_crystal's_ballistic_conductance_per_fOhm_m2": 1.16, "percent_of_channels_reflected": 12.9, "program's_estimate_of_the_k_sum's_error_in_the_conductance_percent": 0.4}, "PBEsol": {"specific_resistance_fOhm_m2": 0.127, "conductance_per_fOhm_m2": 1.01, "perfect_crystal's_ballistic_conductance_per_fOhm_m2": 1.16, "percent_of_channels_reflected": 12.8, "program's_estimate_of_the_k_sum's_error_in_the_conductance_percent": 0.3}, "LAK": {"specific_resistance_fOhm_m2": 0.133, "conductance_per_fOhm_m2": 1.001, "perfect_crystal's_ballistic_conductance_per_fOhm_m2": 1.15, "percent_of_channels_reflected": 13.3, "program's_estimate_of_the_k_sum's_error_in_the_conductance_percent": 0.3}}, "range_across_methods_as_percent_of_their_mean": 4.3, "resistivity_that_one_such_boundary_across_a_line_every_10_nm_would_add_uOhm_cm": {"r²SCAN": 1.28, "PBEsol": 1.27, "LAK": 1.33}, "the_boundary": {"about": "In r²SCAN, for the clean boundary in the periodic bicrystal. A bond joins atoms within 3.05 Å. An atom is disturbed if its neighbours lie, as a root mean square, over a tenth of the shortest bond from their places in either grain.", "lattice_constants_A": [3.576, 3.576, 3.576], "energy_J_m2": 0.901, "excess_volume_A3_per_A2": 0.29, "repeat's_area_A2": 51.9, "the_boundary's_plane_is": "a mirror", "disturbed_atoms_per_nm2": 32.7, "net_bonds_missing_per_nm2": 13.5, "shortest_distances_A": {"bicrystal": {"Cu–Cu": 2.24}, "bulk": {"Cu–Cu": 2.53}}}, "its_electrons": {"method": "r²SCAN", "percent_reflected_at_0.15_eV_below_the_Fermi_level_at_it_and_0.15_eV_above": [12, 13, 14], "least_and_most_Bader_charge_e": {"between_the_crystals": {"Cu": [-0.06, 0.08]}, "in_the_lower_crystal": {"Cu": 0.0}}}, "structure": {"repeat_in_the_plane_A": [[4.3793, 0.0, 0.0], [0.0, 11.8591, 0.0]], "lower_crystal": {"fills_the_heights_below_A": 2.896, "vectors_A": [[4.3793, 0.0, 0.0], [0.0, 11.8591, 0.0], [0.7299, -4.3124, 0.2201]], "atoms_A": [["Cu", 0.0, 5.93, 6.087]]}, "atoms_between_A": [["Cu", 2.917, 7.005, 3.0], ["Cu", 3.653, 2.696, 3.227], ["Cu", -0.002, 10.245, 3.446], ["Cu", 0.726, 5.925, 3.656], ["Cu", 1.468, 1.623, 3.889], ["Cu", 2.187, 9.162, 4.097], ["Cu", 2.918, 4.846, 4.33], ["Cu", 3.657, 0.547, 4.561], ["Cu", -0.012, 8.08, 4.758], ["Cu", 0.739, 3.778, 4.99], ["Cu", 1.469, 11.327, 5.195], ["Cu", 2.176, 6.992, 5.411], ["Cu", 2.935, 2.704, 5.667], ["Cu", 3.642, 10.243, 5.866], ["Cu", -0.008, 5.925, 6.077], ["Cu", 0.756, 1.637, 6.309], ["Cu", 1.453, 9.148, 6.49], ["Cu", 2.199, 4.847, 6.772], ["Cu", 2.928, 0.552, 6.996], ["Cu", 3.613, 8.067, 7.168], ["Cu", 0.027, 3.8, 7.42], ["Cu", 0.745, 11.326, 7.576], ["Cu", 1.436, 6.967, 7.838], ["Cu", 2.212, 2.72, 8.131], ["Cu", 2.888, 10.23, 8.295], ["Cu", 3.658, 5.934, 8.529], ["Cu", 0.041, 1.656, 8.694], ["Cu", 0.722, 9.127, 8.835], ["Cu", 1.485, 4.855, 9.261], ["Cu", 2.164, 0.562, 9.447], ["Cu", 2.833, 8.032, 9.597], ["Cu", 3.716, 3.808, 9.833], ["Cu", 0.013, 11.33, 9.891], ["Cu", 0.739, 6.943, 10.354], ["Cu", 1.479, 2.768, 10.673], ["Cu", 2.102, 10.26, 10.788], ["Cu", 2.975, 5.929, 10.97], ["Cu", 3.724, 1.607, 11.005], ["Cu", 4.328, 9.128, 11.053], ["Cu", 0.884, 5.054, 12.174], ["Cu", 1.601, 0.663, 12.174], ["Cu", 2.173, 8.076, 12.174], ["Cu", 3.168, 3.749, 12.174], ["Cu", 3.847, 11.286, 12.174], ["Cu", 4.328, 9.128, 13.295], ["Cu", 3.724, 1.607, 13.344], ["Cu", 2.975, 5.929, 13.378], ["Cu", 2.102, 10.26, 13.56], ["Cu", 1.479, 2.768, 13.675], ["Cu", 0.739, 6.943, 13.994], ["Cu", 0.013, 11.33, 14.457], ["Cu", 3.716, 3.808, 14.515], ["Cu", 2.833, 8.032, 14.752], ["Cu", 2.164, 0.562, 14.901], ["Cu", 1.485, 4.855, 15.087], ["Cu", 0.722, 9.127, 15.513], ["Cu", 0.041, 1.656, 15.654], ["Cu", 3.658, 5.934, 15.82], ["Cu", 2.888, 10.23, 16.053], ["Cu", 2.212, 2.72, 16.217], ["Cu", 1.436, 6.967, 16.511], ["Cu", 0.745, 11.326, 16.772], ["Cu", 0.027, 3.8, 16.928], ["Cu", 3.613, 8.067, 17.181], ["Cu", 2.928, 0.552, 17.352], ["Cu", 2.199, 4.847, 17.576], ["Cu", 1.453, 9.148, 17.858], ["Cu", 0.756, 1.637, 18.039], ["Cu", -0.008, 5.925, 18.271], ["Cu", 3.642, 10.243, 18.482], ["Cu", 2.935, 2.704, 18.681], ["Cu", 2.176, 6.992, 18.937], ["Cu", 1.469, 11.327, 19.153], ["Cu", 0.739, 3.778, 19.359], ["Cu", -0.012, 8.08, 19.59], ["Cu", 3.657, 0.547, 19.788], ["Cu", 2.918, 4.846, 20.019], ["Cu", 2.187, 9.162, 20.251], ["Cu", 1.468, 1.623, 20.459], ["Cu", 0.726, 5.925, 20.692], ["Cu", -0.002, 10.245, 20.903], ["Cu", 3.653, 2.696, 21.121], ["Cu", 2.917, 7.005, 21.348]], "upper_crystal": {"fills_the_heights_above_A": 21.452, "vectors_A": [[-4.3793, 0.0, 0.0], [0.0, -11.8591, 0.0], [-0.7299, 4.3124, 0.2201]], "atoms_A": [["Cu", 0.0, 5.93, 18.261]]}}, "run_times": ["r²SCAN relaxation between two leads, in our DFT code (147 atoms): 21 s on one H200.", "r²SCAN transmission in our DFT code (219 atoms): 875 s on one H200.", "PBEsol transmission in our DFT code (219 atoms): 479 s on one H200.", "LAK transmission in our DFT code (219 atoms): 1,650 s on one H200."]}